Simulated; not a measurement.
{"formula": "NiNF", "space_group": "P-3m1", "property": "Bader charges", "method": {"name": "r²SCAN+rVV10, with Bader's analysis of the density", "program": "our DFT code", "known_error": "In our tests on over 100 crystals, our DFT code's and VASP's mean charges of an element differed by 0.01 e in the median, and by about 0.3 e at most, in perchlorates, where our DFT code's match a calculation with all the electrons."}, "notes": ["A Bader charge is not an oxidation state: in a salt it's usually smaller, and in an alloy it also counts how the atoms share the space.", "Our own script averages the atoms' charges, and gives any maximum of the density on a bond between two like atoms of a non-metal or metalloid to those atoms.", "The remaining notes are on the crystal's structure and ground state.", "Without a U, the gap in r²SCAN+rVV10 of a compound with moments on an open d shell can be several times too narrow.", "r²SCAN+rVV10 can choose the wrong magnetic order, or give one to a crystal that really has none."], "caution": "The crystal's structure or ground state is in some doubt; see the notes after the results.", "structure": {"cell": {"a": 2.982, "c": 7.611}, "sites": [["Ni", "2d", "1/3", "2/3", 0.2142], ["N", "2c", 0, 0, 0.082], ["F", "2d", "1/3", "2/3", 0.6471]], "relaxed_in": "r²SCAN+rVV10", "starting_structure": "a calculated one from the Alexandria database"}, "values": {"mean_charges_e": {"Ni": 1.26, "N": -0.56, "F": -0.71}, "mean_basin_volumes_Å3": {"Ni": 8.4, "N": 8.7, "F": 12.2}}, "ground_state": {"method": "r²SCAN+rVV10", "program": "our DFT code", "energy_above_hull_meV_per_atom": 152, "magnetic_order": "ferromagnetic", "kind_of_order_is_decided_in_this_method": false}, "notes_on_the_results": {"notes": ["The remaining notes are on the crystal's structure and ground state.", "The magnetic order is undecided, since the lowest states are too close to rank with confidence.", "The gap depends on the order: in r²SCAN+rVV10 and on the same k-points, another state, with opposed spins and no net moment, has a gap that is 0.08 eV wider."]}, "run_times": {"this_property": ["Our DFT code, r²SCAN+rVV10 single point with Bader charges (6 atoms, 1,944 k-points, spin-polarised): 28 s on 16 vCPUs (AMD EPYC)."]}}